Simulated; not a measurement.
{"formula": "Cs3TlF6", "space_group": "I4/mmm", "property": "electric field gradients and quadrupole couplings", "method": {"name": "r²SCAN", "program": "dft", "known_error": "In our tests on 74 crystals, 83 quadrupole couplings of various elements lay typically 10% from the measured ones, and within 25% four times in five, though small ones can be far off."}, "notes": ["The gradients are for atoms at rest. Vzz is the tensor's principal value of largest size. A coupling is the size of eQVzz/h, for the isotope's tabulated quadrupole moment Q (Stone, IAEA, INDC(NDS)-0833, 2021). A site's number counts its element's sites in the structure's order.", "Spin–orbit coupling is left out, which can move the gradients at and beside Tl. In our tests it moved some heavy elements' by next to nothing, and Bi's in Bi₂Se₃ by over half.", "We haven't compared a gradient at Tl with measurement, so the known error doesn't cover it.", "The remaining notes are on the crystal's structure and ground state.", "A real form can lie above another if it is made at high pressure or temperature. DFT can also misrank two forms, as r²SCAN puts rutile above anatase, and hcp Co above bcc.", "The gap of a halide in r²SCAN is typically 25 to 35% too narrow, by our tests."], "structure": {"cell": {"a": 6.884, "c": 10.311}, "sites": [["Cs", "2a", 0, 0, 0], ["Cs", "4d", 0, 0.5, 0.25], ["Tl", "2b", 0, 0, 0.5], ["F", "4e", 0, 0, 0.2795], ["F", "8j", 0.1905, 0.5, 0]], "relaxed_in": "r²SCAN", "starting_structure": "a calculated one from the Materials Project"}, "values": {"sites": {"Cs1": {"Vzz_1e21_V_per_m2": -11.2, "asymmetry": 0.0, "Vzz_axis": "along c (towards a neighbouring F)", "isotope": "133Cs", "quadrupole_coupling_size_MHz": 0.926, "highest_NQR_line_MHz": 0.199}, "Cs2": {"Vzz_1e21_V_per_m2": -18.6, "asymmetry": 0.0, "Vzz_axis": "along c", "isotope": "133Cs", "quadrupole_coupling_size_MHz": 1.54, "highest_NQR_line_MHz": 0.33}, "Tl": {"Vzz_1e21_V_per_m2": 18.8, "asymmetry": 0.0}, "F1": {"Vzz_1e21_V_per_m2": 6.21, "asymmetry": 0.0}, "F2": {"Vzz_1e21_V_per_m2": 8.82, "asymmetry": 0.12}}}, "ground_state": {"method": "r²SCAN", "program": "dft", "energy_above_hull_meV_per_atom": 66, "magnetic_order": "none"}, "notes_on_the_results": {"notes": ["The remaining notes are on the crystal's structure and ground state.", "The crystal lies 66 meV per atom above another structure of this formula, one from OQMD in space group P2_1/c."]}, "run_times": {"this_property": ["r²SCAN single point with electric field gradients (10 atoms, 200 k-points): 8 s on 4 vCPUs (AMD EPYC)."]}}